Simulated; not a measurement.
{"formula": "BiTeI", "space_group": "P3m1", "property": "relaxed structure and ground state", "method": {"name": "HSEsol", "program": "dft", "in_general": "The crystal is relaxed with density functional theory in a plane-wave PAW code, using HSEsol, a hybrid of PBEsol with a quarter of exact exchange at short range, with spin. DFT starts from a learned potential's guess (PET-MAD or PET-OMat) where that lies near the starting structure, and from the starting structure too where the guess goes far. A few collinear magnetic orders are tried wherever a moment survives, and the relaxation keeps the starting symmetry unless such an order lowers it. All this is at 0 K, for perfectly ordered crystals, without zero-point energy, spin–orbit coupling, a Hubbard U or long-range dispersion forces. Here r²SCAN relaxes each crystal first and searches its magnetic orders. HSEsol then relaxes it again on a coarser k-mesh, and its energy is corrected to the usual mesh by the change that r²SCAN shows between the two. In HSE06, where we tested it, that leaves an error of about 2 meV per atom in an insulator, and up to 20 in a metal. Where both functionals give a crystal no moments and a gap of over 0.15 eV, and r²SCAN shows that the coarser mesh displaces its structure, that is corrected in the same way.", "caveats": ["Spin–orbit coupling, which is left out, may narrow or close this gap. In our tests on 266 insulators with bismuth, pooled over methods from PBE and r²SCAN to hybrids and G₀W₀, it took 0.45 eV off the gap in the median, and up to 1.7.", "HSEsol keeps HSE06's screening length, which HSE06's authors chose partly by its agreement with 13 solids' measured band gaps, and this crystal may have been among them.", "It is sometimes given in P3, a subgroup of this structure's P3m1."]}, "values": {"volume_Å3_per_atom": 37.54, "density_g_per_cm3": 6.83, "formation_energy_eV_per_atom": -0.388, "band_gap_eV": 1.63, "least_direct_gap_eV": 1.67, "magnetic_order": "none"}, "structure": {"cell": {"a": 4.329, "c": 6.94}, "sites": [["Bi", "1a", 0, 0, 0], ["Te", "1b", "1/3", "2/3", 0.2416], ["I", "1c", "2/3", "1/3", 0.7015]], "relaxed_in": "HSEsol", "starting_structure": "a calculated one from the Materials Project", "before_relaxation": {"space_group": "P3m1", "cell": {"a": 4.396, "c": 7.223}, "sites": [["Bi", "1a", 0, 0, 0], ["Te", "1b", "1/3", "2/3", 0.2345], ["I", "1c", "2/3", "1/3", 0.7102]]}}, "notes_on_the_results": {"notes": ["Relaxed BiTeI: space group P3m1, 3 atoms in the primitive cell, 37.54 Å³ per atom, 6.83 g/cm³", "Neighbours: Bi has 3 Te at 3.01 Å and 3 I at 3.25 Å [BiTe₃I₃ octahedron, angles 84 to 92°]. Te has 3 Bi at 3.01 Å. I has 3 Bi at 3.25 Å.", "The strongest bonds, judged by their lengths, form layers, and the shortest contact between those is Te–I at 4.05 Å.", "Formation energy: −0.388 eV per atom, from rhombohedral Bi (space group R-3m), trigonal Te (space group P3_121) and solid I₂ (space group Cmce).", "Magnetism: no moments.", "r²SCAN had relaxed the crystal to 40.57 Å³ per atom.", "Band gap (HSEsol): 1.63 eV, indirect, from a point near k = (0.05, 0.01, 0.47) to A. At their nearest, the two edges' k-points lie 0.10 Å⁻¹ apart. The least direct gap is 1.67 eV, at A. Spin–orbit coupling, which is left out, may narrow or close this gap. In our tests on 266 insulators with bismuth, pooled over methods from PBE and r²SCAN to hybrids and G₀W₀, it took 0.45 eV off the gap in the median, and up to 1.7. On this structure r²SCAN's gap is 1.50 eV, and its least direct gap is 1.53 eV. Here k is in the reciprocal axes of the conventional cell."]}, "run_times": {"this_calculation": ["r²SCAN single point, 3 runs (3 atoms): from 7 s (75 k-points) to 24 s (108 k-points, spin-polarised) on 4 vCPUs (Intel Xeon), summing to 42 s.", "r²SCAN relaxation, 2 runs (3 atoms): 25 s (375 k-points, 3 steps) and 28 s (108 k-points, 8 steps) on 4 vCPUs (Intel Xeon).", "HSEsol relaxation (3 atoms, 75 k-points, 7 steps): 4.5 min on 16 vCPUs (Intel Xeon).", "r²SCAN single point with band energies, 5 runs (3 atoms, 108 k-points): from 10 s (bands at 21 k-points) to 20 s (bands at 8 k-points) on 4 vCPUs (Intel Xeon), summing to 70 s.", "HSEsol single point with band energies (3 atoms, 196 k-points, bands at 4 k-points): 2.3 min on 16 vCPUs (Intel Xeon).", "Together these used 2.0 vCPU-hours."]}}